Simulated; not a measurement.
{"series": "Ni(CH3N(CH2)CH2CH2N(CH3)CH3)Cl2* → NiCl2* + CH3N(CH2)CH2CH2N(CH3)CH3*, on the clean faces of conductors", "what_changes": "the face", "about": "These values are gathered from the members' own records, and the series may have further members that aren't given here. A pair of members is compared in the methods that have both. The methods disagree on it if two put it in opposite orders, each by more than any stated margin, and it's otherwise too close to tell if one is within that margin. Signs are counted likewise. A percentage is null where the mean size is within the margin. Agreement between methods doesn't show that they're right.", "quantities": [{"quantity": "the reaction's energy, in eV", "methods_and_checks": ["Plane-wave PAW DFT. rev-vdW-DF2 made the structures and vibrations, from starts that learned potentials proposed, and r²SCAN+rVV10, optB88-vdW and RPBE are single points on those structures. optB88-vdW is close kin to rev-vdW-DF2, so their agreement shows little, and RPBE has no dispersion, so it binds large fragments too weakly. A star marks what is adsorbed. Each fragment is alone in its cell on a clean face, where a film that grows is crowded and rough. Energies are electronic, with no zero-point energy unless they say so. Against 9 binding energies of H, O and small molecules on Ru, Rh and Ir, derived from measurements, the mean absolute error was 0.33 eV (29% of the mean size) in rev-vdW-DF2, 0.49 (43%) in r²SCAN+rVV10, 0.33 (29%) in optB88-vdW and 0.29 (25%) in RPBE. In rev-vdW-DF2, all of them were too strong. RPBE's error is mostly that of NH₃ and two alkanes, which it binds too weakly or not at all. In rev-vdW-DF2, 7 differences between them of over 0.2 eV (0.61 on average) were 25% off, and 100% had the right sign. So rev-vdW-DF2 missed our pass mark (0.2 eV and 25%, with differences under 50% off and 85% right in sign). Trends between faces are barely tested. No measured case had a halogen, a precursor or a large ligand, or was on Mo or a compound. In all 26 whole reactions that were checked against tabulated enthalpies (of metal halides, carbonyls and RuO₄), all four methods put the way from the gaseous precursor to the film too far uphill, by a mean 1.6 to 1.9 eV a molecule (47% to 57% of the mean size). Their spread doesn't show this error, and how it's shared among the steps is unknown."], "members": [{"member": "NiAl(100)", "rev-vdW-DF2": 0.18, "r²SCAN+rVV10": 0.29, "optB88-vdW": 0.2, "RPBE": 0.11}, {"member": "NiAl(110)", "rev-vdW-DF2": -0.08, "r²SCAN+rVV10": 0.1, "optB88-vdW": 0.0, "RPBE": -0.1}, {"member": "NiSi(111)", "rev-vdW-DF2": -0.26, "r²SCAN+rVV10": -0.31, "optB88-vdW": -0.12, "RPBE": -0.06}, {"member": "Ni₂Al₃(10-11)", "rev-vdW-DF2": -0.43, "r²SCAN+rVV10": -0.45, "optB88-vdW": -0.4, "RPBE": -0.65}], "agreement": {"margin": 0.05, "all methods but RPBE": {"on_each_member's_sign": {"agree": 3, "disagree": 1}, "on_each_pair's_order": {"agree": 6, "disagree": 0}}, "all methods": {"on_each_member's_sign": {"agree": 3, "disagree": 1}, "on_each_pair's_order": {"agree": 5, "disagree": 0, "too_close_to_tell": 1}}, "r²SCAN+rVV10 against rev-vdW-DF2": {"on_each_member's_sign": {"agree": 3, "disagree": 1}, "on_each_pair's_order": {"agree": 6, "disagree": 0}, "mean_difference": 0.055, "mean_absolute_difference_as_percent_of_the_mean_size": 37.9, "mean_absolute_difference_in_changes_between_members_as_percent_of_their_mean_size": 40.8}, "optB88-vdW against rev-vdW-DF2": {"on_each_member's_sign": {"agree": 3, "disagree": 0, "too_close_to_tell": 1}, "on_each_pair's_order": {"agree": 6, "disagree": 0}, "mean_difference": 0.0675, "mean_absolute_difference_as_percent_of_the_mean_size": 28.4, "mean_absolute_difference_in_changes_between_members_as_percent_of_their_mean_size": 20.4}, "RPBE against rev-vdW-DF2": {"on_each_member's_sign": {"agree": 4, "disagree": 0}, "on_each_pair's_order": {"agree": 5, "disagree": 0, "too_close_to_tell": 1}, "mean_difference": -0.0275, "mean_absolute_difference_as_percent_of_the_mean_size": 53.7, "mean_absolute_difference_in_changes_between_members_as_percent_of_their_mean_size": 65.2}}}, {"quantity": "the barrier, as the rise from the reactants to the highest of them, the top and the products, in eV", "methods_and_checks": ["Plane-wave PAW DFT. rev-vdW-DF2 made the structures and vibrations, from starts that learned potentials proposed, and r²SCAN+rVV10, optB88-vdW and RPBE are single points on those structures. optB88-vdW is close kin to rev-vdW-DF2, so their agreement shows little, and RPBE has no dispersion, so it binds large fragments too weakly. A star marks what is adsorbed. Each fragment is alone in its cell on a clean face, where a film that grows is crowded and rough. Energies are electronic, with no zero-point energy unless they say so. Against 15 barriers of small molecules on Ru, Rh, Ir and NiAl, derived from measurements (three are those of functionals that match molecular beams, one of them RPBE), the mean absolute error was 0.41 eV (46% of the mean size) in rev-vdW-DF2, 0.50 (55%) in r²SCAN+rVV10, 0.35 (39%) in optB88-vdW and 0.16 (18%) in RPBE. On average rev-vdW-DF2 put the 7 from the gas 0.56 eV (77%) too low, the 5 splittings on the surface 0.29 eV (31%) too low and the 3 recombinations 0.28 eV (22%) too high. In rev-vdW-DF2, 29 differences between them of over 0.2 eV (0.87 on average) were 58% off, and 86% had the right sign. So rev-vdW-DF2 missed our pass mark (0.2 eV and 25%, with differences under 50% off and 85% right in sign). RPBE met it. Trends between faces are barely tested. No measured case had a halogen, a precursor or a large ligand, or was on Mo or a silicide. In all 26 whole reactions that were checked against tabulated enthalpies (of metal halides, carbonyls and RuO₄), all four methods put the way from the gaseous precursor to the film too far uphill, by a mean 1.6 to 1.9 eV a molecule (47% to 57% of the mean size). Their spread doesn't show this error, and how it's shared among the steps is unknown."], "members": [{"member": "NiAl(100)", "rev-vdW-DF2": 0.82, "r²SCAN+rVV10": 0.93, "optB88-vdW": 0.83, "RPBE": 0.51}, {"member": "NiAl(110)", "rev-vdW-DF2": 0.47, "r²SCAN+rVV10": 0.7, "optB88-vdW": 0.49, "RPBE": 0.25}, {"member": "NiSi(111)", "note": "On the lowest proposed path DFT found no saddle, and its start relaxed straight to the products. ", "r²SCAN+rVV10": 0.39, "optB88-vdW": 0.26, "RPBE": 0.3}, {"member": "Ni₂Al₃(10-11)", "rev-vdW-DF2": 0.57, "r²SCAN+rVV10": 0.64, "optB88-vdW": 0.56, "RPBE": 0.4}]}]}